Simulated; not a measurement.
{"material": "amorphous SiO₂/largely crystalline HfO₂ with an oxide layer of 75% Li and 25% Mo", "family": "dipole layers between amorphous silica and largely crystalline hafnia", "design": {"dopant": "Mo", "codopant": "Li", "share": 75}, "added_cations_1e14_per_cm2": {"Li": 5.44, "Mo": 1.81}, "method": "Learned potentials made this structure. NEP89 quenched the two films, and PET-MAD relaxed them, and then, with every mass set to 25 u, melted the middle of the stack at 5000 K, held it at 3200 K for 4.5 ps, cooled it to 1400 K in 9 ps and then to 100 K, and relaxed it. r²SCAN at 500 eV (PAW, Γ point, dipole correction) then relaxed it for up to 12 steps, towards 0.12 eV/Å. Atoms tagged 0 stayed where the potentials put them, and those tagged 2 moved as one body. The undoped stacks' and crystalline oxides' values were calculated beforehand in the DFT code, with the same PAW files. A threshold shift is the vacuum step of a blank, which is the same stack with a layer of HfO₂, less this stack's.", "check_against_measurements": "This method missed its check: for six elements, differences between mean shifts were 0.32 V off, where 0.25 was allowed and predicting no change gives 0.44. That supports a large change's direction, and not its size. The other quantities are unchecked. No measured shift was compared for Li. No measured shift was compared for Mo.", "limits": "There is no silicon channel, gate metal or fixed charge, and the layer was put at the interface by hand. The potentials have no explicit long-range electrostatics. PET-MAD's energies favour large dipoles more than r²SCAN's do, so it probably exaggerates differences between layers. The slab's free faces can set its gap. The melt's height is fixed by an assumed volume for each oxide, which the added thickness mostly repeats.", "note": "This is one small glass. Its step scatters from glass to glass by 0.6 to 1.2 V, depending on the layer, so only the mean of many is a prediction. A state's shares are as the DFT code divides it among the atoms, and another division would give other shares.", "zero_of_the_shifts": "The blank only adds HfO₂ to HfO₂, which should shift nothing, yet its vacuum step lies 0.26 ± 0.05 V from that of the stack with no layer, for an unknown cause. So the zero of these shifts is unsure by about that much, and those from the blank were mostly more negative than the measured ones.", "threshold_shift_of_all_cells_V": {"mean": -0.818, "standard_error": 0.082, "cells": 128, "mean_from_the_stack_with_no_layer": -0.553}, "r2SCAN": {"vacuum_step_hafnia_less_silica_eV": 0.373, "slab_gap_eV": 3.245, "highest_filled_state_shares": {"Si": 0.0, "O": 0.95, "Hf": 0.05, "Li": 0.0, "Mo": 0.0}, "lowest_empty_state_shares": {"Si": 0.01, "O": 0.41, "Hf": 0.02, "Li": 0.0, "Mo": 0.56}, "threshold_shift_V": -1.999, "largest_force_left_eV_per_angstrom": 0.104, "dopants": {"Li": {"effective_coordination_number": 2.88, "oxygen_bond_angstrom": 1.914, "share_of_its_oxygens_on_Si": 0.44, "share_of_its_oxygens_on_Hf": 0.61}, "Mo": {"effective_coordination_number": 3.89, "oxygen_bond_angstrom": 1.781, "share_of_its_oxygens_on_Si": 0.44, "share_of_its_oxygens_on_Hf": 0.22}}, "Si_O_Si_bridges": 43, "oxygens_on_one_Si": 10, "O_O_bonds": 0}, "structure_from_the_learned_potentials": {"cell_angstrom": [10.5, 10.5, 28.0], "elements": "Si Si O O Si O O Si O Si Si Si O O O O Si Si O O O O Si O O O O O Si O Si O O O O O Si O Si O Si O O O O O O O O O Si O Si Si Si Si O Si O O O O O Si Si O O O O O O Si O O O O O O Hf O O O O O Hf O O Hf O Hf O O Hf O O O Hf Hf O Hf Hf O O Hf O O O O Hf Hf O Hf Hf Hf O O O O Hf O O O O O O O Hf O Hf Hf O O Hf O O O O Hf Hf Hf O Hf O O Li Mo Li O O O O Li Mo O Li O Li O O O Li", "tags": "10011110111001011101001010100101101010011100011111101000111000010011101011221221211222222111112112122221121222212121111222111111212221212121112211111111111111111", "positions_angstrom": [[0.193, 5.746, 15.02], [10.06, 7.42, 6.177], [2.42, 7.739, 7.315], [3.483, 8.053, 9.661], [1.523, 1.842, 11.89], [0.715, 3.515, 9.335], [4.959, 4.059, 12.255], [6.4, 3.985, 6.723], [2.559, 3.134, 11.861], [3.978, 2.825, 12.626], [5.057, 10.38, 11.817], [7.18, 6.887, 5.87], [9.618, 8.591, 7.229], [4.425, 1.352, 12.099], [2.889, 2.609, 8.239], [0.72, 9.376, 9.738], [10.161, 3.557, 10.583], [7.861, 4.614, 9.416], [6.654, 5.325, 5.781], [0.871, 6.567, 9.665], [2.307, 5.9, 5.52], [6.117, 7.909, 5.14], [5.166, 5.007, 10.96], [0.992, 3.598, 6.713], [4.064, 4.472, 9.864], [8.722, 7.001, 5.311], [6.907, 5.99, 13.131], [6.251, 1.048, 8.287], [8.091, 9.01, 7.593], [9.121, 5.406, 14.676], [3.432, 8.661, 8.165], [1.952, 0.917, 10.588], [1.589, 1.358, 13.417], [0.709, 1.144, 8.161], [8.706, 3.353, 9.961], [4.889, 4.062, 7.293], [10.0, 6.369, 10.404], [2.571, 5.163, 7.994], [4.986, 8.916, 5.765], [8.729, 5.974, 9.451], [1.573, 0.167, 9.192], [6.485, 4.467, 15.43], [0.806, 8.001, 5.273], [0.138, 6.085, 6.938], [6.625, 2.439, 6.142], [4.08, 9.092, 12.057], [5.369, 9.585, 17.137], [9.599, 7.75, 11.164], [0.042, 2.439, 11.645], [6.596, 4.746, 10.356], [3.825, 7.72, 11.231], [2.778, 10.134, 8.158], [0.031, 9.08, 11.272], [1.266, 2.675, 8.048], [3.678, 4.028, 8.359], [6.469, 0.862, 6.662], [4.992, 6.596, 11.171], [1.813, 7.71, 13.344], [7.478, 0.971, 10.867], [7.447, 4.266, 7.922], [7.717, 10.283, 6.606], [4.834, 8.659, 7.371], [3.55, 8.438, 5.078], [6.798, 0.243, 9.626], [1.484, 5.181, 6.768], [7.299, 7.582, 7.356], [3.778, 2.823, 14.234], [7.795, 9.538, 9.078], [9.688, 10.407, 11.557], [5.354, 0.035, 5.737], [5.408, 10.147, 10.242], [2.321, 7.546, 5.7], [2.623, 6.155, 17.34], [6.285, 10.22, 12.84], [3.653, 4.31, 22.871], [6.098, 7.804, 22.918], [7.79, 0.815, 19.288], [6.418, 6.052, 21.106], [7.535, 0.804, 21.386], [5.435, 6.047, 17.368], [3.697, 6.049, 20.91], [7.846, 7.797, 19.208], [10.392, 7.61, 18.867], [8.952, 9.552, 20.909], [7.536, 4.303, 21.392], [8.906, 7.804, 22.867], [3.652, 0.805, 22.861], [2.287, 7.801, 21.388], [6.094, 0.8, 22.911], [1.842, 2.568, 15.049], [5.07, 0.825, 19.042], [0.397, 1.557, 15.99], [9.247, 9.479, 18.747], [0.159, 9.47, 17.265], [8.9, 0.806, 22.863], [5.08, 4.217, 18.999], [1.429, 7.791, 17.458], [10.2, 6.052, 22.495], [2.689, 9.532, 17.195], [2.287, 4.303, 21.392], [4.952, 9.55, 22.49], [6.417, 2.554, 21.104], [1.172, 9.553, 21.108], [6.528, 4.317, 17.592], [0.701, 6.588, 13.748], [6.097, 4.299, 22.922], [2.659, 2.28, 16.97], [8.946, 2.557, 20.91], [4.949, 6.05, 22.498], [2.284, 0.804, 21.39], [3.696, 2.56, 20.912], [9.237, 5.962, 18.76], [7.538, 7.802, 21.392], [3.848, 2.578, 18.721], [1.168, 6.051, 21.101], [10.31, 0.928, 18.83], [2.662, 6.948, 12.08], [5.093, 7.851, 19.007], [9.169, 2.6, 18.825], [8.904, 4.31, 22.868], [3.7, 9.55, 20.906], [1.167, 2.552, 21.101], [7.934, 5.969, 17.277], [2.551, 7.888, 19.251], [10.27, 4.245, 18.457], [2.536, 0.821, 19.219], [1.319, 0.621, 17.514], [2.568, 8.175, 14.646], [10.199, 9.551, 22.497], [3.936, 6.019, 18.792], [0.848, 7.8, 22.918], [0.843, 0.804, 22.919], [4.949, 2.552, 22.497], [2.609, 4.222, 19.246], [0.847, 4.3, 22.918], [7.797, 4.258, 19.26], [3.656, 7.803, 22.86], [3.985, 9.545, 18.8], [10.198, 2.553, 22.495], [6.569, 7.821, 17.554], [5.433, 2.512, 17.139], [6.554, 0.779, 17.684], [6.423, 9.551, 21.098], [8.946, 6.054, 20.909], [3.816, 9.03, 15.598], [7.352, 5.913, 14.744], [1.51, 4.591, 17.724], [1.113, 8.896, 12.443], [0.17, 6.519, 16.436], [8.366, 1.549, 13.756], [10.252, 5.008, 11.324], [9.095, 1.845, 15.506], [8.15, 0.195, 12.687], [6.799, 7.463, 15.438], [5.235, 3.038, 15.302], [1.001, 4.329, 15.122], [1.988, 5.438, 10.646], [7.999, 2.409, 17.197], [8.564, 9.356, 13.638], [7.852, 9.61, 17.338], [0.79, 7.899, 8.538]]}, "structure_after_r2SCAN": {"cell_angstrom": [10.5, 10.5, 28.0], "elements": "Si Si O O Si O O Si O Si Si Si O O O O Si Si O O O O Si O O O O O Si O Si O O O O O Si O Si O Si O O O O O O O O O Si O Si Si Si Si O Si O O O O O Si Si O O O O O O Si O O O O O O Hf O O O O O Hf O O Hf O Hf O O Hf O O O Hf Hf O Hf Hf O O Hf O O O O Hf Hf O Hf Hf Hf O O O O Hf O O O O O O O Hf O Hf Hf O O Hf O O O O Hf Hf Hf O Hf O O Li Mo Li O O O O Li Mo O Li O Li O O O Li", "tags": "10011110111001011101001010100101101010011100011111101000111000010011101011221221211222222111112112122221121222212121111222111111212221212121112211111111111111111", "positions_angstrom": [[0.276, 5.394, 14.767], [10.06, 7.42, 6.177], [2.42, 7.739, 7.315], [3.473, 8.034, 9.65], [1.548, 1.755, 11.807], [0.698, 3.493, 9.332], [4.942, 4.047, 12.196], [6.4, 3.985, 6.723], [2.549, 3.077, 11.812], [4.02, 2.754, 12.478], [5.075, 10.337, 11.743], [7.18, 6.887, 5.87], [9.618, 8.591, 7.229], [4.475, 1.343, 11.809], [2.889, 2.609, 8.239], [0.707, 9.321, 9.706], [10.146, 3.483, 10.583], [7.879, 4.564, 9.413], [6.654, 5.325, 5.781], [0.916, 6.492, 9.759], [2.307, 5.9, 5.52], [6.117, 7.909, 5.14], [5.187, 5.013, 10.931], [0.992, 3.598, 6.713], [4.053, 4.497, 9.853], [8.722, 7.001, 5.311], [7.173, 5.594, 12.752], [6.251, 1.048, 8.287], [8.091, 9.01, 7.593], [9.278, 4.881, 14.381], [3.432, 8.661, 8.165], [1.984, 0.865, 10.512], [1.689, 1.114, 13.254], [0.709, 1.144, 8.161], [8.692, 3.281, 9.953], [4.889, 4.062, 7.293], [10.011, 6.288, 10.435], [2.571, 5.163, 7.994], [4.986, 8.916, 5.765], [8.776, 5.9, 9.436], [1.543, 0.123, 9.153], [6.626, 4.056, 15.021], [0.806, 8.001, 5.273], [0.138, 6.085, 6.938], [6.625, 2.439, 6.142], [4.074, 9.072, 12.041], [5.595, 9.176, 16.699], [9.568, 7.687, 11.136], [0.057, 2.339, 11.604], [6.574, 4.702, 10.276], [3.842, 7.695, 11.209], [2.778, 10.134, 8.158], [0.012, 9.005, 11.241], [1.266, 2.675, 8.048], [3.678, 4.028, 8.359], [6.469, 0.862, 6.662], [5.04, 6.606, 11.148], [1.758, 7.543, 13.282], [7.454, 0.955, 10.839], [7.447, 4.266, 7.922], [7.717, 10.283, 6.606], [4.834, 8.659, 7.371], [3.55, 8.438, 5.078], [6.806, 0.21, 9.599], [1.484, 5.181, 6.768], [7.299, 7.582, 7.356], [3.916, 2.579, 14.066], [7.836, 9.537, 9.073], [9.663, 10.331, 11.502], [5.354, 0.035, 5.737], [5.47, 9.998, 10.197], [2.321, 7.546, 5.7], [2.825, 5.765, 16.902], [6.255, 10.237, 12.832], [3.945, 3.898, 22.44], [6.391, 7.392, 22.487], [8.062, 0.408, 18.849], [6.71, 5.64, 20.675], [7.827, 0.393, 20.955], [5.643, 5.632, 16.951], [3.99, 5.637, 20.479], [8.123, 7.358, 18.762], [10.668, 7.262, 18.47], [9.244, 9.14, 20.478], [7.828, 3.892, 20.961], [9.198, 7.393, 22.436], [3.944, 0.393, 22.43], [2.579, 7.39, 20.957], [6.386, 0.388, 22.48], [1.998, 2.309, 14.871], [5.359, 0.404, 18.642], [0.52, 1.367, 15.823], [9.502, 9.072, 18.332], [0.4, 9.121, 16.839], [9.192, 0.395, 22.432], [5.356, 3.816, 18.614], [1.698, 7.444, 16.998], [10.492, 5.64, 22.064], [2.938, 9.215, 16.834], [2.579, 3.892, 20.961], [5.244, 9.138, 22.059], [6.709, 2.143, 20.673], [1.464, 9.141, 20.677], [6.766, 3.901, 17.208], [0.658, 6.386, 13.544], [6.389, 3.888, 22.491], [2.896, 1.891, 16.644], [9.238, 2.146, 20.479], [5.241, 5.639, 22.067], [2.576, 0.392, 20.959], [3.989, 2.148, 20.48], [9.518, 5.606, 18.272], [7.83, 7.39, 20.96], [4.136, 2.172, 18.335], [1.46, 5.64, 20.67], [10.57, 0.512, 18.521], [2.713, 6.879, 12.059], [5.366, 7.448, 18.593], [9.444, 2.214, 18.404], [9.196, 3.898, 22.437], [3.992, 9.138, 20.474], [1.459, 2.141, 20.67], [8.128, 5.554, 16.822], [2.828, 7.492, 18.795], [10.536, 3.852, 18.045], [2.82, 0.422, 18.83], [1.541, 0.254, 17.193], [2.446, 7.885, 14.669], [10.491, 9.14, 22.066], [4.164, 5.621, 18.356], [1.141, 7.388, 22.487], [1.135, 0.392, 22.488], [5.241, 2.141, 22.066], [2.89, 3.83, 18.816], [1.139, 3.888, 22.487], [8.079, 3.863, 18.825], [3.948, 7.391, 22.429], [4.256, 9.147, 18.392], [10.49, 2.141, 22.064], [6.802, 7.407, 17.141], [5.66, 2.091, 16.752], [6.812, 0.36, 17.274], [6.715, 9.139, 20.667], [9.238, 5.643, 20.478], [4.008, 8.77, 15.313], [7.525, 5.486, 14.397], [1.754, 4.236, 17.396], [1.093, 8.773, 12.415], [0.242, 6.12, 16.205], [8.384, 1.592, 13.598], [10.223, 4.918, 11.342], [9.279, 1.739, 15.252], [8.14, 0.175, 12.645], [6.975, 7.061, 15.015], [5.488, 2.566, 14.961], [1.231, 4.086, 14.812], [1.986, 5.344, 10.801], [8.209, 2.05, 16.807], [8.566, 9.393, 13.662], [8.084, 9.182, 16.932], [0.836, 7.774, 8.58]]}, "run_times": ["melt and quench of 2 cells with the learned potential PET-MAD, 64 runs (161 atoms): 2,026 to 5,312 s each on 4 vCPUs (AMD EPYC, Intel Xeon).", "r²SCAN relaxation, 128 runs (161 atoms): 101 to 1,311 s each on 16 vCPUs (AMD EPYC, Intel Xeon).", "HSE06 single point, 4 runs (161 atoms): 416 to 1,036 s each on 16 vCPUs (AMD EPYC, Intel Xeon)."]}